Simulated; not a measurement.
{"formula": "CrTi3(PO4)6", "space_group": "R3", "property": "relaxed structure and formation energy", "method": {"name": "r²SCAN", "program": "dft", "known_error": "On oxides and halides in our tests, it missed measured formation enthalpies by 0.07 eV per atom and volumes by 1% on average. Its competing phases and elements may have used any of our builds. Put on one zero, their energies agreed within 0.13 meV per atom in nine of ten, but about one magnetic run in fifty ended in another state."}, "notes": ["A learned potential took the relaxation's first steps, and DFT finished it. No distortion of lower symmetry was looked for, except any that an order of spins or orbitals brings, so the crystal may be unstable against one.", "The hull is built from a list of measured and predicted phases of these elements, in the same method. Most of those were relaxed by a learned potential and then loosely by DFT, which in a few left the potential's cell as it was.", "In our tests the cohesive energies of 22 transition metals missed by 0.4 eV per atom on average, and a compound carries its elements' errors in proportion.", "A label such as Ti1 counts that element's sites, in the structure's order.", "Our list of phases has no other structure of this formula, so none was compared.", "The relaxed crystal is itself among the listed phases, one from the Materials Project."], "structure": {"cell": {"a": 8.424, "c": 21.618}, "sites": [["Cr", "3a", 0, 0, -0.0013], ["Ti", "3a", 0, 0, 0.2172], ["Ti", "3a", 0, 0, 0.4985], ["Ti", "3a", 0, 0, 0.7212], ["P", "9b", 0.0016, 0.2806, 0.1087], ["P", "9b", 0.0096, 0.7247, 0.6086], ["O", "9b", 0.0458, 0.8344, 0.2654], ["O", "9b", 0.0094, 0.183, 0.0486], ["O", "9b", -0.0039, 0.1869, 0.7684], ["O", "9b", 0.0659, 0.8527, 0.5533], ["O", "9b", 0.1465, 0.6664, 0.3346], ["O", "9b", 0.1816, 0.463, 0.8301], ["O", "9b", 0.1905, 0.4507, 0.1168], ["O", "9b", 0.1651, 0.6752, 0.6178]], "relaxed_in": "r²SCAN", "before_relaxation": {"source": "a calculated one from the Materials Project", "space_group": "R3", "cell": {"a": 8.589, "c": 21.791}, "sites": [["Cr", "3a", 0, 0, 0], ["Ti", "3a", 0, 0, 0.2186], ["Ti", "3a", 0, 0, 0.4983], ["Ti", "3a", 0, 0, 0.7193], ["P", "9b", 0.001, 0.2817, 0.1087], ["P", "9b", 0.0031, 0.7177, 0.6092], ["O", "9b", 0.02, 0.8252, 0.2688], ["O", "9b", 0.0268, 0.1904, 0.0501], ["O", "9b", 0.0307, 0.1991, 0.7675], ["O", "9b", 0.0373, 0.8328, 0.5518], ["O", "9b", 0.1597, 0.6889, 0.3332], ["O", "9b", 0.1654, 0.4726, 0.8324], ["O", "9b", 0.1704, 0.4677, 0.1144], ["O", "9b", 0.1738, 0.6946, 0.6185]]}}, "values": {"formation_energy_eV_per_atom": -2.509, "energy_above_hull_meV_per_atom": 63, "cohesive_energy_eV_per_atom": 5.63, "band_gap_eV": 0.72, "gap_is_direct": false, "least_direct_gap_eV": 0.77, "density_g_per_cm3": 2.87, "volume_Å3_per_atom": 13.03, "magnetic_order": "none", "dimensions_of_bonding": 3, "is_polar": true, "nearest_neighbours_Å": {"P–O": 1.51, "Cr–O": 1.78, "Ti–O": 1.89}, "neighbours": {"Cr": "6 O (3 at 1.78 and 3 at 1.85 Å) [CrO₆ octahedron]", "Ti1 and Ti2": "6 O at 1.91 to 1.99 Å [TiO₆ octahedron]", "Ti3": "6 O (3 at 1.89 and 3 at 1.95 Å) [TiO₆ octahedron]", "P1 and P2": "4 O at 1.51 to 1.57 Å", "O1, O3, O4, O5, O6 and O7": "1 P at 1.51 to 1.53 Å and 1 Ti at 1.89 to 1.99 Å (P–O–Ti 145 to 158°)", "O2 and O8": "1 P at 1.56 to 1.57 Å and 1 Cr at 1.78 to 1.85 Å (P–O–Cr 150 to 159°)"}, "lowest_mixture_of_other_formulas": [{"formula": "TiP2O7", "space_group": "P2_1/c", "share_of_atoms": 0.882, "formation_energy_eV_per_atom": -2.691, "structure_is_by_analogy": true}, {"formula": "Cr5O12", "space_group": "Pbcn", "share_of_atoms": 0.1, "formation_energy_eV_per_atom": -1.969, "structure_is_from": "the Materials Project"}, {"formula": "O2", "space_group": "C2/m", "share_of_atoms": 0.018, "formation_energy_eV_per_atom": -0.028, "structure_is_from": "the Materials Project"}], "energy_above_that_mixture_meV_per_atom": 63}, "notes_on_the_results": {"notes": ["Through its 6 O, Cr shares corners with 6 P. Through its 6 O, each Ti shares corners with 6 P. Through its 4 O, each P shares corners with 1 Cr and 3 Ti.", "The formation energy is relative to antiferromagnetic bcc Cr, ω-Ti (lower in r²SCAN than its usual form), black P (measured enthalpies usually start from red P or else from white P, which lies higher) and O₂ molecules.", "No lower state came from starting with parallel spins. The first, coarse run had moments, which died in the relaxation.", "Other spin states of Cr were relaxed from the one that is given, of a net 0 μB per Cr, with any net moment held. They kept its symmetry, so another distortion could lower them. The state of 2 μB lies 360 meV per Cr higher, and has no gap, so it may well need such a distortion.", "The band gap is indirect, from a point near k = (0.04, 0.21, 0.33) to the zone-boundary point k = (0, 0, 1.5). The least direct gap lies at a point near k = (0.07, 0.22, 0.38). Here k is in the reciprocal axes of the conventional cell.", "At its size, the gap in r²SCAN is typically 20 to 40% too narrow, by our tests, and can be under half the real one."]}, "run_times": {"relaxation_and_ground_state": ["The learned potential PET-OMat, first guess at the structure, which DFT may not use (34 atoms): 12 s on 4 vCPUs (Intel Xeon).", "r²SCAN single point, 5 runs (34 atoms): from 10 s (3×3×3 k-mesh, light settings) to 72 s (128 k-points) on 4 vCPUs, summing to 3.6 min.", "r²SCAN single point, 2 runs (34 atoms, 98 k-points, spin-polarised): 24 to 26 s each on 16 vCPUs (AMD EPYC).", "r²SCAN relaxation (34 atoms, 98 k-points, spin-polarised, 10 steps): 9 s on one H100 GPU.", "r²SCAN relaxation, 3 runs (34 atoms, spin-polarised): from 36 s (50 k-points, 7 steps) to 1.9 min (98 k-points, 11 steps) on 16 vCPUs, summing to 3.2 min.", "r²SCAN single point with band energies, 2 runs (34 atoms, 4×4×4 k-mesh): 30 s (bands at 44 k-points) and 32 s (bands at 68 k-points) on 16 vCPUs.", "Together these used 96 vCPU-minutes and 9 s of an H100."]}}